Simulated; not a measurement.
{"formula": "Cu2MgSiSe2S2", "space_group": "C2", "property": "elastic stiffness", "method": {"name": "r²SCAN, from the stresses under strains of about 1% with the atoms relaxed, at 0 K", "program": "dft", "known_error": "In our tests of r²SCAN on semiconductors and insulators without moments, the bulk modulus was typically 6% from the measured one (167 crystals), and the shear modulus 4%, mostly too high (57)."}, "notes": ["The constants are the independent ones, in Voigt's notation, with x along a and y in the plane of a and b.", "The first three moduli are a polycrystal's, as Hill's means of Reuss's and Voigt's bounds, and they give the sound speeds and the Debye temperature. The hydrostatic bulk modulus is a single crystal's, in the limit of zero pressure. The minimum conductivity is Cahill's estimate of what vibrations alone would carry in the same solid fully disordered, at high temperature, and isn't the crystal's.", "An elastically stable crystal can still have unstable vibrations.", "The remaining notes are on the crystal's structure and ground state.", "r²SCAN puts Cu's and Ag's filled d levels too high, so such a compound's gap is typically 0.6 to 1.1 eV too narrow, and can close."], "structure": {"cell": {"a": 11.84, "b": 5.529, "c": 5.541, "beta": 117.09}, "sites": [["Cu", "4c", 0.2504, 0, 0.2787], ["Mg", "2a", 0, 0.5118, 0], ["Si", "2b", 0, 0.9853, 0.5], ["Se", "4c", 0.1303, 0.2221, 0.8578], ["S", "4c", 0.1239, 0.7693, 0.3985]], "relaxed_in": "r²SCAN", "starting_structure": "a calculated one from the Open Quantum Materials Database"}, "values": {"bulk_modulus_GPa": 73.5, "shear_modulus_GPa": 29.1, "young_modulus_GPa": 77.1, "poisson_ratio": 0.33, "elastically_stable": true, "elastic_constants_GPa": {"C11": 109, "C12": 61.4, "C13": 46.1, "C22": 101, "C23": 63.4, "C33": 112, "C44": 39.4, "C55": 26.0, "C66": 40.1, "C15": -12.8, "C25": -1.5, "C35": 7.4, "C46": 0.8}, "density_g_per_cm3": 4.13, "hydrostatic_bulk_modulus_GPa": 73.3, "bulk_modulus_bounds_GPa": [73.3, 73.7], "shear_modulus_bounds_GPa": [27.0, 31.2], "universal_anisotropy_index": 0.77, "bulk_over_shear_modulus": 2.53, "young_moduli_along_x_y_z_GPa": [64.2, 51.3, 67.5], "linear_compressibilities_along_x_y_z_per_TPa": [5.28, 3.93, 4.43], "longitudinal_sound_speed_km_per_s": 5.21, "transverse_sound_speed_km_per_s": 2.65, "mean_sound_speed_km_per_s": 2.97, "debye_temperature_K": 325, "minimum_lattice_thermal_conductivity_W_per_m_K": 0.79}, "ground_state": {"method": "r²SCAN", "program": "dft", "energy_above_hull_meV_per_atom": 22, "magnetic_order": "none"}, "run_times": {"this_property": ["r²SCAN relaxation in a fixed cell for the elastic constants, 7 runs (8 atoms, 128 k-points): from 13 s (2 steps) to 1.7 min (5 steps) on 4 vCPUs, summing to 5.7 min.", "r²SCAN relaxation in a fixed cell for the elastic constants, 2 runs (8 atoms, 128 k-points, 5 steps): 4 s each on one H100 GPU.", "Together these used 23 vCPU-minutes and 8 s of an H100."]}}